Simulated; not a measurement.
{"formula": "Na2Ca3Al2F14", "space_group": "I2_13", "property": "large polarons", "method": {"name": "r²SCAN, by Fröhlich's model and Feynman's solution of it, from the band masses, the Born charges and the vibrations at Γ", "program": "dft", "known_error": "In our tests on six simple semiconductors and halides, the electrons' coupling lay within 20% of the value that follows from measurements in five (listed by Devreese, arXiv:cond-mat/0004497) and was half of it in CuCl (whose measured phonon we took from memory), and holes, edges of d or f bands and compounds of Pb, Bi or Po weren't tested."}, "notes": ["Masses are in electron masses, at the polar phonons' energy from each band edge, and α is the Fröhlich coupling. The model leaves out short-range forces, which can trap a carrier whatever its α.", "The remaining notes are on the crystal's structure and ground state.", "The gap of a halide in r²SCAN is typically 25 to 35% too narrow, by our tests."], "structure": {"cell": {"a": 10.201}, "sites": [["Na", "8a", 0.0844, 0.0844, 0.0844], ["Ca", "12b", 0.4663, 0, 0.25], ["Al", "8a", 0.2472, 0.2472, 0.2472], ["F", "8a", 0.4605, 0.4605, 0.4605], ["F", "24c", 0.1194, 0.136, 0.3058], ["F", "24c", 0.1364, 0.3631, 0.8142]], "relaxed_in": "r²SCAN", "starting_structure": "a measured one from the Crystallography Open Database"}, "values": {"electron_frohlich_coupling": 4.91, "electron_polaron_binding_meV": 256, "electron_polaron_mass_m_e": 2.2, "hole_frohlich_coupling": 33.4, "hole_polaron_binding_meV": null, "hole_polaron_mass_m_e": null, "mean_longitudinal_polar_phonon_meV": 49}, "ground_state": {"method": "r²SCAN", "program": "dft", "energy_above_hull_meV_per_atom": 0, "magnetic_order": "none"}, "notes_on_the_results": {"notes": ["ε∞ is 1.98 and ε₀ is 7.02, and 1/ε∞ − 1/ε₀, as a mean over directions, is 0.363. The longitudinal polar modes that screen most lie between 14 and 85 meV. One mean stands for them only roughly.", "Electrons, at Γ: the conductivity mass is 0.59, and α uses ⟨√m⟩² = 0.59. Summed over the polar modes, α is 4.91, and with a mean phonon of 49 meV the length √(ħ/2mω) is 11.5 Å. The polaron is bound by 256 meV, and its mass is 2.2.", "Holes, at H: the conductivity mass is 25, and α uses ⟨√m⟩² = 27, over 2 bands. Summed over the polar modes, α is 33.38, and with a mean phonon of 49 meV the length √(ħ/2mω) is 1.7 Å. The polaron is bound by 5870 meV, and its mass is 670000. The bands' mixing, which is left out, would make the polaron heavier. The polaron's binding and mass count as no value, since so strongly coupled a carrier may well trap itself and hop, which a large polaron's model doesn't describe."]}, "run_times": {"this_property": ["r²SCAN DFPT Γ-point phonons, permittivity and Born charges with their ground state (42 atoms, 3×3×3 k-mesh, further k-points of its own for the field's response): 2.5 min on 16 vCPUs (Intel Xeon).", "r²SCAN single point with band energies, 2 runs (42 atoms, 3×3×3 k-mesh, bands at 56 k-points): 75 to 79 s each on 16 vCPUs (Intel Xeon).", "Together these used 81 vCPU-minutes."]}}